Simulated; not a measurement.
{"fragment": "Al(N(CH3)2)2(CH3)", "formula": "AlC5H15N2", "face": "γ-TiAl(110)", "about": "Part of a network of reactions for the thermal atomic layer deposition of TiAl on itself. The slab was cut from the crystal at rev-vdW-DF2's lattice (a = 2.808, c = 4.064 Å), and is 8.4 Å thick, with its lowest 57% of atoms held and Al outermost. Its indices are those of the usual four-atom cell, whose a is √2 times that one. In rev-vdW-DF2 it had the lowest surface energy, by only 1 to 3%, of 8 endings of 5 low-index faces that aren't polar, each in its smallest cell, at chemical potentials midway between those of the film's equilibria with its two neighbouring solids. In rev-vdW-DF2's tests of this slab with Cl, CO and an adatom, a finer k-mesh than the energies' moved an energy of adsorption by up to 0.02 eV (1.3%), a wider cell (where the site was the same) by 0.02 eV (1.4%), and more held layers by 0.09 eV (6.0%), where the percentages are of those energies' mean size. The film is taken to be this form of the crystal, though it may grow in another, or be amorphous. The clean slab has no moment in rev-vdW-DF2, but r²SCAN+rVV10 has a magnetic state that is 5 meV an atom lower, which isn't used.", "method": "Plane-wave PAW DFT. rev-vdW-DF2 made the structures and vibrations, from starts that learned potentials proposed, and r²SCAN+rVV10, optB88-vdW and RPBE are single points on those structures. optB88-vdW is close kin to rev-vdW-DF2, so their agreement shows little, and RPBE has no dispersion, so it binds large fragments too weakly. A star marks what is adsorbed. Each fragment is alone in its cell on a clean face, where a film that grows is crowded and rough. Energies are electronic, with no zero-point energy unless they say so. The slab is Al48Ti36, with its lowest 48 atoms held, in a cell of 1.37 nm² by 25 Å, with a dipole correction. Its k-mesh is 2×2 shifted for structures and 3×3 for energies, which are extrapolated from a Gaussian smearing of 0.2 eV. Each energy had a search for lower electronic states. rev-vdW-DF2's also tested for a magnet, and the other methods have spin only where it found one. Free molecules and solids were relaxed in rev-vdW-DF2 too, in cells and meshes of their own, and each method has one cutoff for them and the slab. Atoms count as bonded within 1.22 times the sum of their covalent radii plus 0.1 Å, and hollows of different stacking aren't told apart. Wavenumbers are with the slab held still, so by the reduced mass the stretch of a bond to one of its atoms is too low, by up to about half where that atom is much the lighter.", "search": "The learned potential PET-MAD relaxed 112 starts, which were made by docking it at random sites. It then tried 96 changes to the lowest. Another learned potential relaxed 144 more starts. DFT relaxed 3 of the proposed structures.", "known_errors": ["Against 9 binding energies of H, O and small molecules on Ru, Rh and Ir, derived from measurements, the mean absolute error was 0.33 eV (29% of the mean size) in rev-vdW-DF2, 0.49 (43%) in r²SCAN+rVV10, 0.33 (29%) in optB88-vdW and 0.29 (25%) in RPBE. In rev-vdW-DF2, all of them were too strong. RPBE's error is mostly that of NH₃ and two alkanes, which it binds too weakly or not at all. In rev-vdW-DF2, 7 differences between them of over 0.2 eV (0.61 on average) were 25% off, and 100% had the right sign. So rev-vdW-DF2 missed our pass mark (0.2 eV and 25%, with differences under 50% off and 85% right in sign). Trends between faces are barely tested. No measured case had a halogen, a precursor or a large ligand, or was on Mo or a compound.", "In all 26 whole reactions that were checked against tabulated enthalpies (of metal halides, carbonyls and RuO₄), all four methods put the way from the gaseous precursor to the film too far uphill, by a mean 1.6 to 1.9 eV a molecule (47% to 57% of the mean size). Their spread doesn't show this error, and how it's shared among the steps is unknown.", "A random 75 early fragments were searched again, about three times as hard and from another seed. In rev-vdW-DF2 that found a state over 0.1 eV lower (3% of a mean formation energy) in 6 of them, by at most 0.8 eV. The larger ones among them had had about 50 to 65 starts on PET-MAD, where later ones have 112."], "first_starts_that_became_something_else_on_PET-MAD": {"Al(N(CH3)2)2* + CH3*": 1}, "adsorption_energy_eV": {"reaction": "Al(N(CH3)2)2(CH3)(g) → Al(N(CH3)2)2(CH3)*", "rev-vdW-DF2": -2.65, "r²SCAN+rVV10": -2.87, "optB88-vdW": -2.69, "RPBE": -1.22, "range": "1.65 eV, 70% of their mean size (0.22 eV without RPBE)", "signs": "agree"}, "formation_energy_eV": {"reaction": "Al(solid) + 5 CH4(g) + 2 NH3(g) → Al(N(CH3)2)2(CH3)* + 5.5 H2(g)", "rev-vdW-DF2": 1.26, "r²SCAN+rVV10": 1.6, "optB88-vdW": 0.93, "RPBE": 3.7, "range": "2.77 eV, 148% of their mean size (0.67 eV without RPBE)", "signs": "agree"}, "desorption": {"about": "Whole, by detailed balance with an ideal gas, assuming that every collision sticks with no barrier, on 15 sites a nm². It may react sooner. The adsorbate's atoms vibrate harmonically on a rigid slab, with imaginary modes and those under 50 cm⁻¹ raised to that, which understates the entropy of what is loosely bound.", "°C": [200, 300, 400], "rev-vdW-DF2_zero_point_change_on_adsorbing_eV": 0.06, "free_energy_of_adsorption_at_10_Pa_eV": {"rev-vdW-DF2": [-1.02, -0.69, -0.36], "r²SCAN+rVV10": [-1.23, -0.91, -0.58], "optB88-vdW": [-1.06, -0.73, -0.4], "RPBE": [0.42, 0.75, 1.07]}, "log10_rate_constant_per_s": {"rev-vdW-DF2": [-7.0, -2.2, 1.1], "r²SCAN+rVV10": [-9.3, -4.2, -0.6], "optB88-vdW": [-7.4, -2.6, 0.8], "RPBE": [8.3, 10.4, 11.8], "range": [17.6, 14.6, 12.4], "range_without_RPBE": [2.3, 2.0, 1.7]}}, "in_rev-vdW-DF2": {"bonded": "Al to 2 Al and 1 Ti; N to 1 Al (×2)", "bonds_to_the_slab_Å": {"Al1–Al(s)": [2.83, 2.83], "Al1–Ti(s)": [2.97], "N10–Al(s)": [2.0], "N19–Al(s)": [2.0]}, "own_bonds_Å": {"Al1–C2": 1.99, "Al1–N10": 2.03, "C6–N10": 1.48, "N10–C11": 1.48, "Al1–N19": 2.03, "C15–N19": 1.48, "N19–C20": 1.48}, "bader_charge_e": -0.89, "bader_charges_e": {"Al1": 1.71, "C2": -0.68, "C6": 0.3, "N10": -1.5, "C11": 0.3, "C15": 0.3, "N19": -1.5, "C20": 0.3}, "work_function_eV": {"clean": 4.29, "with_it": 3.73}, "d_band_centre_of_the_bonded_atoms_when_clean_eV": 1.13, "largest_move_of_a_slab_atom_Å": 0.22, "wavenumbers_cm-1": "67 78 80 117 144 164 169 182 191 197 216 223 238 259 273 276 292 314 339 369 432 449 487 489 588 640 648 880 886 1017 1021 1075 1078 1088 1093 1136 1138 1181 1196 1199 1379 1384 1389 1394 1409 1412 1414 1424 1429 1432 1436 1447 1456 1461 2887 2891 2895 2896 2905 2935 2940 2954 2955 2973 2978 2982 2990 2993 3007", "poses_and_their_eV_above_it_on_the_structures_mesh": [["Al to 2 Al and 1 Ti; N to 1 Al (×2)", 0.0], ["Al to 2 Al and 1 Ti; N to 1 Al (×2)", 0.24], ["Al to 3 Al and 1 Ti; N to 1 Al (×2)", 0.31]], "structure_Å": "Al1 0.00 0.00 1.75; C2 0.00 1.54 3.02; H3 0.00 1.20 4.07; H4 0.89 2.18 2.89; H5 -0.87 2.19 2.88; C6 1.63 -2.31 2.90; H7 0.98 -3.02 2.37; H8 2.64 -2.76 2.97; H9 1.24 -2.18 3.93; N10 1.69 -1.03 2.18; C11 2.68 -0.18 2.89; H12 2.80 0.79 2.40; H13 2.37 -0.01 3.94; H14 3.67 -0.67 2.89; C15 -2.68 -0.16 2.89; H16 -2.79 0.81 2.39; H17 -3.68 -0.65 2.88; H18 -2.37 0.01 3.93; N19 -1.70 -1.02 2.18; C20 -1.65 -2.30 2.91; H21 -2.66 -2.74 2.98; H22 -1.26 -2.17 3.93; H23 -1.01 -3.02 2.38; Ti(s) 0.00 0.23 -1.22; Al(s) -2.07 -1.18 0.22; Al(s) 2.07 -1.18 0.22"}, "run_times": ["a search for a fragment's poses with the learned potential PET-MAD (107 atoms): 735 s on 16 vCPUs (AMD EPYC).", "relaxations with a learned potential, and not DFT (107 atoms): 32 s on one shared H100.", "rev-vdW-DF2 relaxation of a slab, 4 runs (84 to 107 atoms): 24 to 182 s each on 16 vCPUs (AMD EPYC).", "rev-vdW-DF2 single point on a slab, with a search for lower electronic states, 3 runs (84 to 107 atoms): 22 to 467 s each on 16 vCPUs (AMD EPYC).", "r²SCAN+rVV10 single point on a slab, with a search for lower electronic states, 2 runs (84 to 107 atoms): 85 to 290 s each on 16 vCPUs (AMD EPYC, Intel Xeon).", "optB88-vdW single point on a slab, with a search for lower electronic states, 2 runs (84 to 107 atoms): 35 to 55 s each on 16 vCPUs (AMD EPYC).", "RPBE single point on a slab, with a search for lower electronic states, 2 runs (84 to 107 atoms): 26 to 49 s each on 16 vCPUs (AMD EPYC).", "rev-vdW-DF2 force constants of an adsorbate by finite differences in the DFT code, 4 runs (107 atoms): 524 to 1,393 s each on 16 vCPUs (AMD EPYC, Intel Xeon)."]}